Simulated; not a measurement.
{"material": "amorphous Al₂O₃", "defect": "H in place of O", "method": "These results are calculated by density functional theory, in the hybrid HSE06 unless a key names another functional. The film is modelled by 6 periodic cells, with no surface, which were chosen from 8 for a low energy and a wide gap. First the learned potential PET-MAD-S 1.6 quenched them from the melt at about 60 K/ps, with springs to keep hot anions from pairing. r²SCAN then aged each by keeping whichever of over 100 local disturbances lowered it, and r²SCAN+rVV10 relaxed it to zero stress. Plain r²SCAN then relaxed its atoms once more. Each site is a random O atom of a cell. The film only relaxes about the defect, and isn't melted or annealed with it, so an impurity that was there during growth may be bonded otherwise. Our plane-wave PAW DFT code relaxed each charge at fixed volume and spin, first in r²SCAN (500 eV) from distorted starts and from the neighbouring charges' structures, and then in HSE06 (450 eV) from the best of those, at the k-point (¼, ¼, ¼), with Γ too for the band edges. Spin–orbit coupling and zero-point motion are left out. Charged cells have Kumagai and Oba's correction, and vertical levels that of Gake et al., both in our own code, with the film's dielectric constants from perturbation theory in r²SCAN, at Γ in one to three of its cells.", "known_error": "In our tests, mostly on vacancies, H and main-group guests in oxides and nitrides, a site's thermodynamic level in HSE06 moved by 0.05 eV in VASP at the same structures (root mean square), by 0.2 in a cell four times as large, and by 0.2 with 60% more starts, which moved a mean of six sites by 0.1. Most hardly moved, and a few by 1 eV or more. Those starts moved HSE06's vertical levels by 0.4 eV, and formation energies in both HSE06 and r²SCAN by 0.2, apart from two sites in Si₃N₄. Where we compared them, HSE06's gaps of such cells lay from about 1.5 eV under measured ones (SiO₂ and AlN) to about 1 over (Nb₂O₅), so whether a level near an edge is in a real film's gap isn't settled.", "check_against_measurements": "In HSE06, eleven vertical levels in amorphous oxides were 0.9 eV from measured absorption, photoemission and detrapping energies (root mean square), which misses our bar of 0.6, though an absorption also has the attraction that these leave out. The error in a change was 1.2 eV, against 2.1 for predicting none. HSE06's thermodynamic levels in two silicate glasses failed against redox potentials in melts: under 80% of pairs were in order, and changes were worse than predicting none. A melt compensates each charge and these cells don't, and the errors follow the defect's charge, by about 1 eV for each unit.", "definitions": "A level is the Fermi level at which two relaxed charges are equal in energy, whatever barrier lies between them. A vertical level keeps the atoms of its first charge, and has no attraction between electron and hole. Each method's edges are its own highest filled and lowest empty levels of the same cell with nothing added. They can be tail states, and they and the film's own traps can lie on the miscoordinated atoms that a fast quench leaves. U is the level at which a charge gains an electron less that at which it loses one. It is given only at sites where every carrier is on or beside the defect, so its mean needn't be the difference of the mean levels. A carrier counts as spread if under about half of it lies in a sphere of 15 atoms' volume. So small a cell can't hold a shallow, hydrogen-like state. A state with no unpaired electron is spin-restricted. Each method has its own state of each charge, which is the lowest that it found, except that one with a spread carrier has to be 0.7 eV lower to count, and one with a carrier trapped elsewhere 0.5 eV. Charges that weren't tried can be lower, as the film itself can trap further carriers. A bond is any contact within 0.45 Å of the covalent radii's sum that no third atom bridges at over 80°. Formation energies have the Fermi level at the method's own valence edge, and exchange atoms with H₂ molecules and O₂ molecules. They leave out what the glass itself gained, where undoing the defect shows a gain. An atom's spin or share is that in its Voronoi cell.", "charges_tried": ["+1", "0", "−1"], "site": "4 of 6", "place_angstrom": [9.85, 5.92, 7.98], "bonds_of_the_O_that_was_there_in_r2scan": "Al at 1.76, Al at 1.91, Al at 2.11 Å", "the_host_cells_atoms_by_number_of_bonds_in_r2scan": {"Al": {"4": 21, "5": 19, "6": 4}, "O": {"2": 3, "3": 55, "4": 8}}, "structure_before_relaxing_made_from_the_r2scan_host": {"lattice_angstrom": [[10.424, -0.027, -0.093], [-0.027, 10.313, 0.183], [-0.093, 0.183, 10.787]], "positions_angstrom": {"Al1": [9.85, 7.89, 7.23], "Al2": [8.38, 10.27, 3.46], "Al3": [8.18, 6.14, 5.24], "Al4": [0.93, 5.05, 7.98], "Al5": [5.69, 5.9, 3.45], "Al6": [1.79, 2.8, 6.66], "Al7": [2.08, 7.62, 9.2], "Al8": [0.08, 8.21, 1.06], "Al9": [9.79, 3.28, 1.02], "Al10": [8.71, 2.98, 4.95], "Al11": [10.12, 2.55, 9.22], "Al12": [8.47, 6.77, 2.45], "Al13": [10.08, 0.54, 0.66], "Al14": [3.24, 4.98, 10.33], "Al15": [7.33, 9.26, 1.21], "Al16": [2.07, 2.69, 1.3], "Al17": [3.7, 8.1, 3.71], "Al18": [0.57, 10.31, 8.27], "Al19": [4.55, 8.71, 7.82], "Al20": [1.11, 3.77, 4.0], "Al21": [7.0, 4.53, 1.14], "Al22": [7.27, 2.22, 7.83], "Al23": [0.56, 6.94, 4.16], "Al24": [3.09, 0.66, 7.78], "Al25": [1.94, 8.87, 6.0], "Al26": [5.42, 0.74, 9.89], "Al27": [2.8, 9.81, 0.2], "Al28": [8.32, 0.25, 6.35], "Al29": [4.83, 7.76, 10.85], "Al30": [5.78, 5.76, 9.36], "Al31": [1.36, 9.85, 2.83], "Al32": [8.49, 5.01, 8.98], "Al33": [4.83, 2.98, 2.82], "Al34": [5.96, 4.3, 5.68], "Al35": [7.58, 2.14, 2.01], "Al36": [8.29, 9.9, 9.42], "Al37": [4.92, 10.07, 2.38], "Al38": [0.58, 5.84, 0.12], "Al39": [6.44, 8.54, 5.09], "Al40": [7.16, 7.53, 7.83], "Al41": [3.32, 6.19, 6.44], "Al42": [2.79, 5.4, 2.52], "Al43": [4.75, 3.17, 8.2], "Al44": [2.83, 1.24, 3.98], "O45": [5.56, 4.17, 3.92], "O46": [1.97, 10.01, 4.57], "O47": [4.52, 1.31, 3.33], "O48": [7.72, 4.46, 5.35], "O49": [6.88, 5.97, 2.14], "O50": [10.33, 3.52, 5.09], "O51": [4.58, 10.24, 8.76], "O52": [5.96, 8.41, 6.79], "O53": [3.22, 9.2, 2.4], "O54": [8.24, 1.85, 3.64], "O55": [3.39, 2.39, 7.51], "O56": [9.81, 0.73, 9.14], "O57": [4.82, 5.53, 5.99], "O58": [9.09, 9.28, 0.43], "O59": [5.7, 8.5, 1.32], "O60": [8.51, 8.28, 8.72], "O61": [3.24, 8.37, 10.4], "O62": [0.69, 3.5, 2.28], "O63": [7.19, 5.14, 10.3], "O64": [3.4, 7.29, 7.88], "O65": [0.7, 7.7, 10.39], "O66": [2.95, 3.34, 10.73], "O67": [8.33, 1.98, 6.3], "O68": [3.35, 9.64, 6.79], "O69": [8.52, 3.22, 8.68], "O70": [0.81, 8.07, 2.81], "O71": [3.28, 3.71, 2.51], "O72": [7.43, 0.41, 7.87], "O73": [9.67, 6.57, 1.18], "O74": [8.33, 7.39, 6.39], "O75": [7.07, 5.76, 8.03], "O76": [0.75, 3.31, 8.11], "O77": [4.43, 4.73, 8.86], "O78": [4.77, 5.8, 0.14], "O79": [2.07, 4.93, 6.65], "O80": [6.86, 10.19, 10.44], "O81": [9.73, 9.74, 6.96], "O82": [2.08, 0.24, 9.22], "O83": [9.32, 6.28, 3.92], "O84": [8.41, 3.87, 1.92], "O85": [2.13, 5.55, 0.95], "O86": [8.74, 1.76, 0.73], "O87": [8.11, 8.49, 2.66], "O88": [1.13, 9.77, 0.95], "O89": [5.97, 3.09, 6.9], "O90": [7.7, 9.79, 5.05], "O91": [1.84, 5.76, 9.33], "O92": [1.09, 8.53, 7.98], "O93": [2.3, 2.68, 4.87], "O94": [6.9, 0.36, 2.12], "O95": [0.58, 2.12, 0.19], "O96": [2.08, 1.26, 2.37], "O97": [9.89, 4.59, 10.34], "O98": [0.5, 7.74, 5.73], "O99": [5.18, 9.02, 3.98], "O100": [2.96, 7.53, 5.2], "O101": [1.43, 1.04, 6.93], "O102": [5.89, 2.27, 9.2], "O103": [5.72, 7.63, 9.23], "O104": [1.58, 5.5, 3.81], "O105": [10.02, 0.15, 2.51], "O106": [4.37, 0.39, 0.47], "O107": [6.69, 6.85, 4.54], "O108": [6.06, 3.04, 1.57], "O109": [4.11, 6.49, 2.99], "H110": [9.85, 5.92, 7.98]}}, "gap_in_hse06_ev": 5.44, "gap_in_r2scan_ev": 4.34, "levels": [{"charges": "+1/0", "above_valence_edge_in_hse06_ev": 4.53, "below_conduction_edge_in_hse06_ev": 0.9, "above_valence_edge_in_r2scan_ev": 3.6, "notes_on_hse06": ["Here the spin changes on the atoms beside the H, and hardly on the H itself."]}, {"charges": "0/−1", "above_valence_edge_in_hse06_ev": 4.36, "below_conduction_edge_in_hse06_ev": 1.08, "above_valence_edge_in_r2scan_ev": 3.58, "notes_on_hse06": ["Here the spin changes on the atoms beside the H, and hardly on the H itself."]}, {"charges": "+1/−1", "above_valence_edge_in_hse06_ev": 4.45, "below_conduction_edge_in_hse06_ev": 0.99, "above_valence_edge_in_r2scan_ev": 3.59}], "vertical_levels": [{"from_charge": "0", "to_charge": "+1", "above_valence_edge_in_hse06_ev": 2.55, "below_conduction_edge_in_hse06_ev": 2.89}, {"from_charge": "0", "to_charge": "−1", "above_valence_edge_in_hse06_ev": 6.01, "below_conduction_edge_in_hse06_ev": -0.57, "notes_on_hse06": ["Here it lies within the conduction band."]}, {"from_charge": "−1", "to_charge": "0", "above_valence_edge_in_hse06_ev": 2.42, "below_conduction_edge_in_hse06_ev": 3.02}], "u_by_charge_in_hse06_ev": {"0": -0.17}, "states_in_hse06": [{"charge": "+1", "unpaired_electrons": 0, "lowest_of_the_charges_tried_at_fermi_levels": "below 4.45 eV", "formation_energy_in_hse06_ev": 1.63, "formation_energy_in_r2scan_ev": 2.76, "correction_included_in_hse06_ev": 0.17, "bonds_of_the_added_H": "Al at 1.64 Å", "unpaired_electrons_tried_in_either_method": [0], "starts": {"HSE06": 1, "r²SCAN": 7}, "largest_force_ev_per_angstrom": 0.028, "relaxed_positions_of_atoms_that_moved_over_0.15_angstrom": {"Al1": [9.87, 8.16, 7.03], "Al21": [6.95, 4.48, 1.33], "Al32": [8.32, 4.78, 9.28], "O60": [8.61, 8.36, 8.63], "O63": [7.02, 4.96, 10.46], "O74": [8.5, 7.18, 6.51], "O75": [7.19, 5.73, 8.24], "O81": [9.77, 9.91, 6.84], "H110": [9.95, 5.65, 7.89]}}, {"charge": "0", "unpaired_electrons": 1, "carriers": "on or beside the defect", "formation_energy_in_hse06_ev": 6.16, "formation_energy_in_r2scan_ev": 6.36, "bonds_of_the_added_H": "Al at 1.71, Al at 1.85 Å", "atoms_with_most_spin": [{"atom": "Al4", "spin": 0.35, "from_the_added_atom_angstrom": 1.8, "bonds": "O at 1.80, O at 1.80, O at 1.82, H at 1.85 Å"}, {"atom": "H110", "spin": 0.15}, {"atom": "Al1", "spin": 0.1, "from_the_added_atom_angstrom": 2.8, "bonds": "O at 1.77, O at 1.80, O at 1.84, O at 1.86, O at 2.16 Å"}], "unpaired_electrons_tried_in_either_method": [1], "starts": {"HSE06": 1, "r²SCAN": 10}, "largest_force_ev_per_angstrom": 0.031, "relaxed_positions_of_atoms_that_moved_over_0.15_angstrom": {"Al1": [9.96, 8.09, 7.03], "Al4": [0.89, 5.13, 7.83], "Al5": [5.66, 5.9, 3.64], "Al21": [6.98, 4.5, 1.31], "Al32": [8.36, 4.86, 9.21], "O57": [4.88, 5.62, 5.81], "O63": [7.07, 5.07, 10.44], "O74": [8.51, 7.2, 6.52], "O79": [2.22, 4.81, 6.65], "O98": [0.5, 7.97, 5.57], "H110": [9.62, 5.59, 8.32]}}, {"charge": "−1", "unpaired_electrons": 0, "carriers": "on or beside the defect", "lowest_of_the_charges_tried_at_fermi_levels": "above 4.45 eV", "formation_energy_in_hse06_ev": 10.52, "formation_energy_in_r2scan_ev": 9.94, "correction_included_in_hse06_ev": 0.25, "bonds_of_the_added_H": "Al at 1.62 Å", "unpaired_electrons_tried_in_either_method": [0, 2], "starts": {"HSE06": 1, "r²SCAN": 17}, "largest_force_ev_per_angstrom": 0.03, "relaxed_positions_of_atoms_that_moved_over_0.15_angstrom": {"Al1": [10.09, 7.87, 6.96], "Al4": [0.84, 5.27, 7.64], "Al5": [5.63, 5.89, 3.66], "Al11": [10.13, 2.72, 9.27], "Al14": [3.08, 5.01, 10.26], "Al21": [6.96, 4.5, 1.31], "Al32": [8.29, 4.96, 9.26], "Al38": [0.39, 5.83, -0.1], "O57": [4.9, 5.63, 5.73], "O60": [8.37, 8.38, 8.85], "O63": [6.97, 5.09, 10.45], "O74": [8.46, 7.27, 6.52], "O76": [0.68, 3.46, 8.04], "O78": [4.58, 5.86, 0.12], "O79": [2.25, 4.82, 6.58], "O85": [1.96, 5.53, 0.86], "O91": [1.72, 5.77, 9.22], "O92": [1.23, 8.65, 7.82], "O97": [9.84, 4.38, 10.44], "O98": [0.51, 8.03, 5.45], "H110": [9.37, 6.16, 9.13]}}]}